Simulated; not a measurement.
{"formula": "SmOs4B4", "space_group": "P4_2/n", "property": "optical response and colour of a metal", "method": {"name": "r²SCAN", "program": "our DFT code", "known_error": "In our tests on 21 metals, its reflectance near 633 nm missed the measured one by 4 percentage points in the median, but by 19 to 28 in copper, TiN and AuAl₂, and in an earlier test by 38 in VN."}, "notes": ["The spectrum is that of independent particles, without local fields or spin–orbit coupling. The free electrons' damping isn't calculated, but taken as 0.1 eV. The transitions between bands are smeared by 0.1 eV, and their lifetimes, which would smooth peaks and dips, are left out.", "A reflectance is a flat surface's at normal incidence, and the colour is that of its mirror reflection in daylight. They and ε are means over polarisations. The film is free-standing and has that mean ε, and the sunlight is AM1.5G. The sphere is far smaller than the wavelength, and a value for a range is a mean over photon energy.", "The 4f electrons of Sm are held in the core, so every transition from or to them is missing.", "The lowest plasmon is taken as the first energy at which ε₁ rises through zero with an ε₂ under 2, or under 5 if that zero is sharp. The strongest peak of energy loss can lie far higher. Over 8 eV ε₁ often grazes zero, so the plasmon can be many eV wide, and another zero could have counted. Its energy hasn't been tested against measurement.", "The remaining notes are on the crystal's structure and ground state.", "Sm is calculated as trivalent, with its 4f electrons held in the core, so their moment and levels are left out. Its PAW file is pslibrary's, regenerated with an added f projector that was set by agreement with VASP.", "The ground state's values with spin–orbit coupling are our DFT code's without it, plus the changes that VASP finds in r²SCAN, since our DFT code can't add it with our PAW files that hold 4f electrons in the core."], "values": {"unscreened_plasma_energy_of_free_electrons_eV": 2.01, "least_unscreened_plasma_energy_over_polarisations_eV": 1.95, "polarisation_of_plasmon_and_onset": "none, as they are those of the mean ε", "lowest_plasmon_eV": 21.46, "interband_onset_eV": null, "reflectance_percent": {"450 nm": 47, "550 nm": 48, "633 nm": 48, "650 nm": 47}, "permittivity_at_633_nm": {"ε1": 15, "ε2": 18}, "interband_ε2": {"0.5 eV": 17, "0.75 eV": 16, "1 eV": 16, "1.25 eV": 22, "1.5 eV": 20, "2 eV": 18, "3 eV": 19, "5 eV": 12}, "colour_CIELAB": {"L*": 75, "a*": 0, "b*": 1, "C*": 1}, "sunlight_absorbed_by_an_opaque_piece_percent": 52, "daylight_through_a_10_nm_film_percent": 22, "width_of_hyperbolic_range_eV": 0.0, "absorption_of_a_small_sphere_in_water_um2_per_um3": {"400 to 700 nm": 8.7, "700 to 1350 nm": 3.5}, "mean_interband_ε2_from_800_to_2500_nm": 18}, "structure": {"origin_choice": 2, "cell": {"a": 7.559, "c": 3.991}, "sites": [["Sm", "2a", 0.25, 0.25, 0.25], ["Os", "8g", 0.1042, 0.6432, 0.1372], ["B", "8g", 0.0312, 0.914, 0.1391]], "relaxed_in": "r²SCAN", "starting_structure": "a calculated one from the Materials Project"}, "ground_state": {"method": "r²SCAN", "program": "our DFT code", "energy_above_hull_meV_per_atom": 0, "magnetic_order_without_4f_moments": "none"}, "notes_on_the_results": {"notes": ["The free electrons' plasma energy is 2.01 eV (2.0 across c and 1.9 along c). The mean ε₁ first rises through zero at 0.48 eV, but with an ε₂ of 21 that is too damped to count as a plasmon. The lowest zero that is sharp, or has little loss, is the plasmon at 21.46 eV.", "Up to 8 eV, the mean ε₂ of the transitions between bands has a local peak of 23 at 1.4 eV. It is already over 1 at 0.3 eV, the lowest energy that is looked at, so no onset is given. A clear window, in which it stays under 1 just above the plasmon, is looked for only where the plasmon lies under 5 eV.", "At 633 nm, depending on the polarisation, it reflects 47% across c and 50% along c, a contrast of 3 points.", "The absorption of a small sphere of it in water has no strong, clear peak between 0.5 and 5 eV, but rises to 44 μm² per μm³ by 5 eV. The sphere's plasmon needs ε₁ near −3.5 and a small ε₂.", "From 4.86 eV to 5.37 eV, ε₁ is negative for one polarisation and positive for another, and that is the widest of several such stretches. But to count as hyperbolic it has to be larger in size than ε₂ in both, and no such range is 0.05 eV wide. Within that stretch it comes nearest at 5.04 eV, where ε is −1.6 + 11i across c and 0.76 + 12i along c."]}, "run_times": {"this_property": ["Our DFT code, r²SCAN single point with independent-particle optics (18 atoms, 252 k-points, 123 empty bands): 46 min on 16 vCPUs (AMD EPYC)."]}}